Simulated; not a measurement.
{"material": "amorphous Ga₀.₇Al₀.₃O₀.₉₁N₀.₃₉ on 4H-SiC", "family": "amorphous insulators on GaN and silicon carbide", "design": {"channel": "4H-SiC", "host": "Ga", "guest": "Al", "share": 0.3, "nitrogen": 0.3}, "what": "one periodic stack of amorphous Ga₀.₇Al₀.₃O₀.₉₁N₀.₃₉ and 4H-SiC(0001), with two interfaces", "formula": "Al16Ga38C120H24N24O57Si120", "method": "Quenched from the melt with the learned potential PET-MAD, and partly relaxed in r²SCAN with the channel's inner planes held. The barriers use this stack's line-up, HSE06 edges for the channel, and dielectric-dependent PBE0 edges for the vibrating glass. The channel is two mirrored halves, whose backs are capped with hydrogen and face each other across a gap.", "check_against_measurements": {"summary": "Barriers for holes were compared with 18 photoemission values from three groups, mostly of simple oxides on GaN. A change of insulator within one group's values was 0.63 eV off, against 1.03 eV for predicting no change, but among the metal oxides alone it was hardly better than predicting no change. Barriers for electrons failed the same check (1.6 eV off, no better than no change), and oxynitrides, the interface's own dipole and the other properties are unchecked.", "properties": {"barrier for holes": {"bar": "missed, with an error in a change of 0.63 eV, where 0.5 was allowed and predicting no change gives 1.03", "least_change_taken_as_resolved": "0.65 eV"}}, "failed": {"barrier for electrons": "an error in a change of 1.63 eV, against a bar of 0.50 and 1.60 for predicting no change"}}, "known_limit": "Against 12 measured cases on GaN and SiC, ten of this method's conduction edges were within about 0.8 eV, as often high as low. MgO's was about 3 eV too low, and that of an oxide of Al and Ti 1.5 eV too high. So a change in the barrier for electrons between insulators was no better than predicting none.", "caveats": ["By our own rule, a cell is partly crystallised if its cations' strongest Bragg peak is over half a perfect crystal's. Glassy ones have 0.15 to 0.4 of it, and some lie between.", "The hybrid's gaps of these glasses can miss those of real films by about 2 eV either way. Silica's is 9.9 eV against a measured 8.9 (Afanas'ev and Stesmans, 2000), and MgO's barriers on GaN are 2.3 eV for holes and 0.1 for electrons, against a measured 1.2 and 2.8 (Supardan and colleagues, 2019)."], "quench_ps": 13.8, "partly_crystallised": false, "strongest_bragg_peak_of_the_cations": 0.246, "barriers_ev": {"electrons": -0.987, "holes": 1.88}, "r2scan_gap_at_one_k_point_ev": 1.974, "largest_force_left_ev_angstrom": 0.101, "structure_from_learned_potential": {"lattice_angstrom": [[9.228, 5.328, 0.0], [-9.228, 5.328, 0.0], [0.0, 0.0, 45.63]], "sites_fractional": [["Si", 0.0041, 0.5033, 0.6015], ["Si", 0.1703, 0.8422, 0.6009], ["Si", 0.9992, 0.0014, 0.6002], ["Si", 0.1714, 0.3372, 0.601], ["Si", 0.3342, 0.6672, 0.6006], ["Si", 0.3375, 0.1716, 0.601], ["Si", 0.5019, 0.5031, 0.6003], ["Si", 0.6696, 0.8319, 0.602], ["Si", 0.5, 0.0015, 0.6008], ["Si", 0.6709, 0.3344, 0.6011], ["Si", 0.8397, 0.6681, 0.5973], ["Si", 0.8355, 0.1708, 0.6034], ["C", 0.1691, 0.6713, 0.5875], ["C", 0.3365, 0.0051, 0.5865], ["C", 0.1688, 0.1697, 0.5873], ["C", 0.3349, 0.5019, 0.5864], ["C", 0.5026, 0.8334, 0.588], ["C", 0.5047, 0.337, 0.5873], ["C", 0.6701, 0.6685, 0.5866], ["C", 0.8319, 0.0016, 0.5879], ["C", 0.6684, 0.1674, 0.5873], ["C", 0.837, 0.499, 0.5863], ["C", 0.0033, 0.8377, 0.5855], ["C", 0.0035, 0.3355, 0.5879], ["Si", 0.1668, 0.6674, 0.5459], ["Si", 0.3339, 0.001, 0.5455], ["Si", 0.1669, 0.1673, 0.5458], ["Si", 0.333, 0.5, 0.5453], ["Si", 0.5007, 0.8334, 0.546], ["Si", 0.5009, 0.3336, 0.5458], ["Si", 0.667, 0.6673, 0.5453], ["Si", 0.8324, 0.0003, 0.5461], ["Si", 0.6671, 0.1668, 0.546], ["Si", 0.8339, 0.499, 0.5452], ["Si", 0.001, 0.8345, 0.5449], ["Si", 0.0004, 0.3335, 0.5461], ["C", 0.1667, 0.5, 0.5317], ["C", 0.3333, 0.8333, 0.5317], ["C", 0.1667, 1.0, 0.5317], ["C", 0.3333, 0.3333, 0.5317], ["C", 0.5, 0.6667, 0.5317], ["C", 0.5, 0.1667, 0.5317], ["C", 0.6667, 0.5, 0.5317], ["C", 0.8333, 0.8333, 0.5317], ["C", 0.6667, 1.0, 0.5317], ["C", 0.8333, 0.3333, 0.5317], ["C", 0.0, 0.6667, 0.5317], ["C", 0.0, 0.1667, 0.5317], ["Si", 0.1667, 0.5, 0.4902], ["Si", 0.3333, 0.8333, 0.4902], ["Si", 0.1667, 1.0, 0.4902], ["Si", 0.3333, 0.3333, 0.4902], ["Si", 0.5, 0.6667, 0.4902], ["Si", 0.5, 0.1667, 0.4902], ["Si", 0.6667, 0.5, 0.4902], ["Si", 0.8333, 0.8333, 0.4902], ["Si", 0.6667, 1.0, 0.4902], ["Si", 0.8333, 0.3333, 0.4902], ["Si", 0.0, 0.6667, 0.4902], ["Si", 0.0, 0.1667, 0.4902], ["C", 0.1667, 0.6667, 0.4764], ["C", 0.3333, 0.0, 0.4764], ["C", 0.1667, 0.1667, 0.4764], ["C", 0.3333, 0.5, 0.4764], ["C", 0.5, 0.8333, 0.4764], ["C", 0.5, 0.3333, 0.4764], ["C", 0.6667, 0.6667, 0.4764], ["C", 0.8333, 0.0, 0.4764], ["C", 0.6667, 0.1667, 0.4764], ["C", 0.8333, 0.5, 0.4764], ["C", 0.0, 0.8333, 0.4764], ["C", 0.0, 0.3333, 0.4764], ["Si", 0.1667, 0.6667, 0.435], ["Si", 0.3333, 0.0, 0.435], ["Si", 0.1667, 0.1667, 0.435], ["Si", 0.3333, 0.5, 0.435], ["Si", 0.5, 0.8333, 0.435], ["Si", 0.5, 0.3333, 0.435], ["Si", 0.6667, 0.6667, 0.435], ["Si", 0.8333, 0.0, 0.435], ["Si", 0.6667, 0.1667, 0.435], ["Si", 0.8333, 0.5, 0.435], ["Si", 0.0, 0.8333, 0.435], ["Si", 0.0, 0.3333, 0.435], ["C", 1.0, 0.5, 0.4214], ["C", 0.1667, 0.8333, 0.4214], ["C", 0.0, 0.0, 0.4214], ["C", 0.1667, 0.3333, 0.4214], ["C", 0.3333, 0.6667, 0.4214], ["C", 0.3333, 0.1667, 0.4214], ["C", 0.5, 0.5, 0.4214], ["C", 0.6667, 0.8333, 0.4214], ["C", 0.5, 1.0, 0.4214], ["C", 0.6667, 0.3333, 0.4214], ["C", 0.8333, 0.6667, 0.4214], ["C", 0.8333, 0.1667, 0.4214], ["Si", 1.0, 0.5, 0.3799], ["Si", 0.1667, 0.8333, 0.3799], ["Si", 0.0, 0.0, 0.3799], ["Si", 0.1667, 0.3333, 0.3799], ["Si", 0.3333, 0.6667, 0.3799], ["Si", 0.3333, 0.1667, 0.3799], ["Si", 0.5, 0.5, 0.3799], ["Si", 0.6667, 0.8333, 0.3799], ["Si", 0.5, 1.0, 0.3799], ["Si", 0.6667, 0.3333, 0.3799], ["Si", 0.8333, 0.6667, 0.3799], ["Si", 0.8333, 0.1667, 0.3799], ["C", 0.1667, 0.6667, 0.366], ["C", 0.3333, 0.0, 0.366], ["C", 0.1667, 0.1667, 0.366], ["C", 0.3333, 0.5, 0.366], ["C", 0.5, 0.8333, 0.366], ["C", 0.5, 0.3333, 0.366], ["C", 0.6667, 0.6667, 0.366], ["C", 0.8333, 0.0, 0.366], ["C", 0.6667, 0.1667, 0.366], ["C", 0.8333, 0.5, 0.366], ["C", 0.0, 0.8333, 0.366], ["C", 0.0, 0.3333, 0.366], ["H", 0.1667, 0.6667, 0.3426], ["H", 0.3333, 0.0, 0.3426], ["H", 0.1667, 0.1667, 0.3426], ["H", 0.3333, 0.5, 0.3426], ["H", 0.5, 0.8333, 0.3426], ["H", 0.5, 0.3333, 0.3426], ["H", 0.6667, 0.6667, 0.3426], ["H", 0.8333, 0.0, 0.3426], ["H", 0.6667, 0.1667, 0.3426], ["H", 0.8333, 0.5, 0.3426], ["H", 0.0, 0.8333, 0.3426], ["H", 0.0, 0.3333, 0.3426], ["Si", 0.9997, 0.5031, 0.996], ["Si", 0.1687, 0.8403, 0.9981], ["Si", 0.0026, 0.0088, 0.9996], ["Si", 0.169, 0.3424, 0.9993], ["Si", 0.336, 0.674, 1.0], ["Si", 0.3284, 0.1713, 0.0011], ["Si", 0.5045, 0.5058, 1.0], ["Si", 0.6671, 0.8382, 0.0002], ["Si", 0.5034, 0.0081, 0.0005], ["Si", 0.6683, 0.3418, 0.0012], ["Si", 0.839, 0.6794, 0.9981], ["Si", 0.8357, 0.1736, 0.0001], ["C", 0.1668, 0.6707, 0.0118], ["C", 0.3337, 0.0053, 0.0135], ["C", 0.1648, 0.1737, 0.0145], ["C", 0.3367, 0.5069, 0.0134], ["C", 0.5013, 0.8385, 0.0141], ["C", 0.4991, 0.3371, 0.0144], ["C", 0.6705, 0.6731, 0.0133], ["C", 0.8336, 0.0046, 0.0131], ["C", 0.67, 0.1746, 0.0144], ["C", 0.8375, 0.5102, 0.0125], ["C", 0.0029, 0.8416, 0.0131], ["C", 0.002, 0.3401, 0.0132], ["Si", 0.1661, 0.6669, 0.0541], ["Si", 0.333, 0.0006, 0.0549], ["Si", 0.166, 0.1678, 0.0553], ["Si", 0.3337, 0.501, 0.0549], ["Si", 0.5, 0.8338, 0.0553], ["Si", 0.4998, 0.3339, 0.0554], ["Si", 0.6676, 0.6676, 0.0549], ["Si", 0.8335, 0.0008, 0.0549], ["Si", 0.6674, 0.1681, 0.0553], ["Si", 0.8349, 0.5023, 0.0544], ["Si", 0.0004, 0.8345, 0.0546], ["Si", 0.0004, 0.335, 0.0546], ["C", 0.1667, 0.5, 0.0689], ["C", 0.3333, 0.8333, 0.0689], ["C", 0.1667, 1.0, 0.0689], ["C", 0.3333, 0.3333, 0.0689], ["C", 0.5, 0.6667, 0.0689], ["C", 0.5, 0.1667, 0.0689], ["C", 0.6667, 0.5, 0.0689], ["C", 0.8333, 0.8333, 0.0689], ["C", 0.6667, 1.0, 0.0689], ["C", 0.8333, 0.3333, 0.0689], ["C", 0.0, 0.6667, 0.0689], ["C", 0.0, 0.1667, 0.0689], ["Si", 0.1667, 0.5, 0.1104], ["Si", 0.3333, 0.8333, 0.1104], ["Si", 0.1667, 1.0, 0.1104], ["Si", 0.3333, 0.3333, 0.1104], ["Si", 0.5, 0.6667, 0.1104], ["Si", 0.5, 0.1667, 0.1104], ["Si", 0.6667, 0.5, 0.1104], ["Si", 0.8333, 0.8333, 0.1104], ["Si", 0.6667, 1.0, 0.1104], ["Si", 0.8333, 0.3333, 0.1104], ["Si", 0.0, 0.6667, 0.1104], ["Si", 0.0, 0.1667, 0.1104], ["C", 0.1667, 0.6667, 0.1242], ["C", 0.3333, 0.0, 0.1242], ["C", 0.1667, 0.1667, 0.1242], ["C", 0.3333, 0.5, 0.1242], ["C", 0.5, 0.8333, 0.1242], ["C", 0.5, 0.3333, 0.1242], ["C", 0.6667, 0.6667, 0.1242], ["C", 0.8333, 0.0, 0.1242], ["C", 0.6667, 0.1667, 0.1242], ["C", 0.8333, 0.5, 0.1242], ["C", 0.0, 0.8333, 0.1242], ["C", 0.0, 0.3333, 0.1242], ["Si", 0.1667, 0.6667, 0.1656], ["Si", 0.3333, 0.0, 0.1656], ["Si", 0.1667, 0.1667, 0.1656], ["Si", 0.3333, 0.5, 0.1656], ["Si", 0.5, 0.8333, 0.1656], ["Si", 0.5, 0.3333, 0.1656], ["Si", 0.6667, 0.6667, 0.1656], ["Si", 0.8333, 0.0, 0.1656], ["Si", 0.6667, 0.1667, 0.1656], ["Si", 0.8333, 0.5, 0.1656], ["Si", 0.0, 0.8333, 0.1656], ["Si", 0.0, 0.3333, 0.1656], ["C", 1.0, 0.5, 0.1792], ["C", 0.1667, 0.8333, 0.1792], ["C", 0.0, 0.0, 0.1792], ["C", 0.1667, 0.3333, 0.1792], ["C", 0.3333, 0.6667, 0.1792], ["C", 0.3333, 0.1667, 0.1792], ["C", 0.5, 0.5, 0.1792], ["C", 0.6667, 0.8333, 0.1792], ["C", 0.5, 1.0, 0.1792], ["C", 0.6667, 0.3333, 0.1792], ["C", 0.8333, 0.6667, 0.1792], ["C", 0.8333, 0.1667, 0.1792], ["Si", 1.0, 0.5, 0.2207], ["Si", 0.1667, 0.8333, 0.2207], ["Si", 0.0, 0.0, 0.2207], ["Si", 0.1667, 0.3333, 0.2207], ["Si", 0.3333, 0.6667, 0.2207], ["Si", 0.3333, 0.1667, 0.2207], ["Si", 0.5, 0.5, 0.2207], ["Si", 0.6667, 0.8333, 0.2207], ["Si", 0.5, 1.0, 0.2207], ["Si", 0.6667, 0.3333, 0.2207], ["Si", 0.8333, 0.6667, 0.2207], ["Si", 0.8333, 0.1667, 0.2207], ["C", 0.1667, 0.6667, 0.2345], ["C", 0.3333, 0.0, 0.2345], ["C", 0.1667, 0.1667, 0.2345], ["C", 0.3333, 0.5, 0.2345], ["C", 0.5, 0.8333, 0.2345], ["C", 0.5, 0.3333, 0.2345], ["C", 0.6667, 0.6667, 0.2345], ["C", 0.8333, 0.0, 0.2345], ["C", 0.6667, 0.1667, 0.2345], ["C", 0.8333, 0.5, 0.2345], ["C", 0.0, 0.8333, 0.2345], ["C", 0.0, 0.3333, 0.2345], ["H", 0.1667, 0.6667, 0.258], ["H", 0.3333, 0.0, 0.258], ["H", 0.1667, 0.1667, 0.258], ["H", 0.3333, 0.5, 0.258], ["H", 0.5, 0.8333, 0.258], ["H", 0.5, 0.3333, 0.258], ["H", 0.6667, 0.6667, 0.258], ["H", 0.8333, 0.0, 0.258], ["H", 0.6667, 0.1667, 0.258], ["H", 0.8333, 0.5, 0.258], ["H", 0.0, 0.8333, 0.258], ["H", 0.0, 0.3333, 0.258], ["N", 0.8584, 0.0829, 0.8664], ["O", 0.8918, 0.6317, 0.7886], ["O", 0.4531, 0.521, 0.8566], ["O", 0.0106, 0.8433, 0.7365], ["Ga", 0.3594, 0.428, 0.8234], ["O", 0.4132, 0.3948, 0.6896], ["Ga", 0.35, 0.4907, 0.6604], ["N", 0.9824, 0.4851, 0.958], ["O", 0.039, 0.7516, 0.9005], ["O", 0.3535, 0.6169, 0.8178], ["Al", 0.176, 0.5901, 0.8387], ["Ga", 0.5686, 0.6905, 0.8238], ["N", 0.1898, 0.2884, 0.8039], ["N", 0.7792, 0.9416, 0.7448], ["Ga", 0.8, 0.8855, 0.8708], ["Ga", 0.0065, 0.3385, 0.6581], ["Ga", 0.648, 0.3161, 0.894], ["O", 0.3401, 0.1313, 0.8195], ["Ga", 0.7136, 0.0903, 0.8908], ["N", 0.1765, 0.8524, 0.6382], ["O", 0.9631, 0.8218, 0.6835], ["O", 0.3503, 0.3261, 0.9136], ["Al", 0.4402, 0.174, 0.7863], ["O", 0.1002, 0.723, 0.8399], ["N", 0.8353, 0.1529, 0.8012], ["Al", 0.2476, 0.3139, 0.7643], ["O", 0.7924, 0.256, 0.7035], ["Al", 0.45, 0.111, 0.8474], ["O", 0.3061, 0.9873, 0.8713], ["O", 0.3165, 0.0184, 0.7624], ["Ga", 0.5078, 0.8541, 0.9456], ["N", 0.7755, 0.2589, 0.912], ["Al", 0.7177, 0.217, 0.7787], ["O", 0.6588, 0.8304, 0.9633], ["O", 0.9174, 0.0655, 0.697], ["O", 0.4882, 0.1894, 0.9191], ["O", 0.5884, 0.5976, 0.7446], ["Ga", 0.0519, 0.7281, 0.7108], ["O", 0.1464, 0.0424, 0.9173], ["N", 0.0279, 0.9647, 0.7999], ["O", 0.6967, 0.757, 0.6961], ["Ga", 0.8277, 0.5115, 0.946], ["Ga", 0.446, 0.9446, 0.7641], ["O", 0.5277, 0.0582, 0.7979], ["O", 0.4123, 0.6359, 0.6892], ["Ga", 0.0368, 0.8664, 0.9395], ["N", 0.6158, 0.8321, 0.8523], ["N", 0.1676, 0.3497, 0.961], ["O", 0.6161, 0.1087, 0.7459], ["O", 0.2623, 0.4739, 0.7501], ["Al", 0.1681, 0.1233, 0.8238], ["Ga", 0.1274, 0.9889, 0.7618], ["Al", 0.9729, 0.5387, 0.7743], ["O", 0.1649, 0.8454, 0.9628], ["O", 0.5564, 0.9192, 0.9068], ["O", 0.7002, 0.5415, 0.6773], ["N", 0.6617, 0.345, 0.9634], ["Ga", 0.7812, 0.7311, 0.6614], ["Ga", 0.4689, 0.7483, 0.8828], ["N", 0.0085, 0.5104, 0.6405], ["O", 0.5025, 0.0025, 0.6364], ["N", 0.5158, 0.0097, 0.9638], ["O", 0.1628, 0.1681, 0.8607], ["Ga", 0.407, 0.9521, 0.6866], ["Ga", 0.8817, 0.8907, 0.7152], ["Al", 0.3796, 0.2294, 0.6732], ["Al", 0.9522, 0.4152, 0.7191], ["Al", 0.5904, 0.5244, 0.7079], ["O", 0.6106, 0.1059, 0.8554], ["O", 0.6293, 0.321, 0.7867], ["Al", 0.5885, 0.456, 0.7689], ["O", 0.049, 0.2478, 0.9135], ["N", 0.4089, 0.7591, 0.7541], ["N", 0.2384, 0.767, 0.6943], ["O", 0.1788, 0.3529, 0.6384], ["O", 0.4036, 0.3019, 0.7673], ["Al", 0.1819, 0.8008, 0.8747], ["O", 0.1271, 0.1571, 0.7445], ["O", 0.4947, 0.2728, 0.8669], ["N", 0.5098, 0.5064, 0.962], ["O", 0.2777, 0.6999, 0.8715], ["N", 0.5961, 0.9732, 0.6884], ["Al", 0.9832, 0.3237, 0.9418], ["Ga", 0.5044, 0.4831, 0.8923], ["Ga", 0.3463, 0.5115, 0.9444], ["N", 0.0972, 0.3877, 0.6977], ["O", 0.3119, 0.1848, 0.9654], ["O", 0.353, 0.6806, 0.9631], ["Ga", 0.2737, 0.6023, 0.7796], ["O", 0.6725, 0.8094, 0.6391], ["Ga", 0.6539, 0.1773, 0.9461], ["N", 0.4849, 0.6328, 0.9136], ["Ga", 0.8316, 0.4994, 0.6584], ["N", 0.492, 0.1558, 0.6861], ["O", 0.015, 0.021, 0.9634], ["Ga", 0.1766, 0.6913, 0.6542], ["O", 0.5382, 0.5248, 0.8025], ["O", 0.8096, 0.8065, 0.9067], ["O", 0.1966, 0.1177, 0.6858], ["O", 0.8492, 0.6597, 0.6329], ["O", 0.931, 0.5404, 0.6957], ["O", 0.0837, 0.3923, 0.852], ["N", 0.092, 0.5186, 0.8003], ["Ga", 0.4823, 0.3212, 0.9472], ["Ga", 0.1049, 0.2106, 0.7047], ["Ga", 0.7523, 0.0629, 0.7159], ["N", 0.8386, 0.1857, 0.6407], ["Ga", 0.3157, 0.1436, 0.895], ["O", 0.6767, 0.8232, 0.7946], ["Al", 0.8586, 0.6858, 0.8887], ["O", 0.8692, 0.3631, 0.7572], ["O", 0.4939, 0.5114, 0.6355], ["O", 0.6349, 0.4112, 0.7313], ["Ga", 0.7122, 0.0359, 0.834], ["Ga", 0.9684, 0.7644, 0.818], ["O", 0.9896, 0.9926, 0.6354], ["N", 0.7076, 0.512, 0.9027], ["Ga", 0.6002, 0.7692, 0.7558], ["O", 0.8626, 0.7596, 0.8525], ["Al", 0.048, 0.2334, 0.8748], ["Ga", 0.8579, 0.9905, 0.7842], ["Ga", 0.2715, 0.6187, 0.718], ["Ga", 0.6174, 0.2445, 0.7175], ["N", 0.8451, 0.6939, 0.9585], ["Al", 0.1489, 0.182, 0.9405], ["O", 0.3361, 0.1794, 0.6364], ["O", 0.0826, 0.601, 0.7406], ["Ga", 0.1114, 0.9634, 0.6583], ["O", 0.326, 0.6594, 0.6371], ["O", 0.8388, 0.1795, 0.9638], ["Ga", 0.669, 0.6849, 0.9398], ["Ga", 0.6594, 0.142, 0.6586], ["Ga", 0.0265, 0.3209, 0.8117], ["Ga", 0.5726, 0.8036, 0.6743], ["O", 0.6828, 0.3348, 0.6376]]}, "structure_after_r2scan": {"lattice_angstrom": [[9.228, 5.328, 0.0], [-9.228, 5.328, 0.0], [0.0, 0.0, 45.63]], "sites_fractional": [["Si", 0.0005, 0.4983, 0.601], ["Si", 0.1673, 0.8384, 0.6019], ["Si", 0.9955, 0.997, 0.5999], ["Si", 0.1683, 0.3329, 0.6003], ["Si", 0.336, 0.6707, 0.6007], ["Si", 0.3352, 0.1693, 0.6023], ["Si", 0.5015, 0.5012, 0.6001], ["Si", 0.6667, 0.8286, 0.6013], ["Si", 0.5014, 0.0021, 0.6006], ["Si", 0.6681, 0.3297, 0.6006], ["Si", 0.8354, 0.6625, 0.5977], ["Si", 0.8324, 0.1648, 0.602], ["C", 0.1675, 0.6684, 0.5879], ["C", 0.3343, 0.0025, 0.5876], ["C", 0.1669, 0.1662, 0.5876], ["C", 0.3339, 0.5012, 0.5873], ["C", 0.5024, 0.8335, 0.5874], ["C", 0.5014, 0.3341, 0.5876], ["C", 0.6681, 0.6655, 0.5864], ["C", 0.8297, 0.9978, 0.5871], ["C", 0.6678, 0.1652, 0.5864], ["C", 0.8351, 0.4961, 0.5859], ["C", 0.0006, 0.8329, 0.5861], ["C", 0.0011, 0.3318, 0.5877], ["Si", 0.1666, 0.6672, 0.5459], ["Si", 0.3334, 0.0008, 0.546], ["Si", 0.1669, 0.1666, 0.5458], ["Si", 0.3332, 0.5001, 0.5455], ["Si", 0.5008, 0.8336, 0.5457], ["Si", 0.5002, 0.3331, 0.5458], ["Si", 0.6668, 0.6667, 0.5451], ["Si", 0.8318, 0.9993, 0.5457], ["Si", 0.6669, 0.1662, 0.5455], ["Si", 0.8338, 0.4987, 0.545], ["Si", 0.0006, 0.8335, 0.5452], ["Si", 0.9998, 0.3327, 0.5458], ["C", 0.1667, 0.5, 0.5317], ["C", 0.3333, 0.8333, 0.5317], ["C", 0.1667, 1.0, 0.5317], ["C", 0.3333, 0.3333, 0.5317], ["C", 0.5, 0.6667, 0.5317], ["C", 0.5, 0.1667, 0.5317], ["C", 0.6667, 0.5, 0.5317], ["C", 0.8333, 0.8333, 0.5317], ["C", 0.6667, 1.0, 0.5317], ["C", 0.8333, 0.3333, 0.5317], ["C", 0.0, 0.6667, 0.5317], ["C", 0.0, 0.1667, 0.5317], ["Si", 0.1667, 0.5, 0.4902], ["Si", 0.3333, 0.8333, 0.4902], ["Si", 0.1667, 1.0, 0.4902], ["Si", 0.3333, 0.3333, 0.4902], ["Si", 0.5, 0.6667, 0.4902], ["Si", 0.5, 0.1667, 0.4902], ["Si", 0.6667, 0.5, 0.4902], ["Si", 0.8333, 0.8333, 0.4902], ["Si", 0.6667, 1.0, 0.4902], ["Si", 0.8333, 0.3333, 0.4902], ["Si", 0.0, 0.6667, 0.4902], ["Si", 0.0, 0.1667, 0.4902], ["C", 0.1667, 0.6667, 0.4764], ["C", 0.3333, 0.0, 0.4764], ["C", 0.1667, 0.1667, 0.4764], ["C", 0.3333, 0.5, 0.4764], ["C", 0.5, 0.8333, 0.4764], ["C", 0.5, 0.3333, 0.4764], ["C", 0.6667, 0.6667, 0.4764], ["C", 0.8333, 0.0, 0.4764], ["C", 0.6667, 0.1667, 0.4764], ["C", 0.8333, 0.5, 0.4764], ["C", 0.0, 0.8333, 0.4764], ["C", 0.0, 0.3333, 0.4764], ["Si", 0.1667, 0.6667, 0.435], ["Si", 0.3333, 0.0, 0.435], ["Si", 0.1667, 0.1667, 0.435], ["Si", 0.3333, 0.5, 0.435], ["Si", 0.5, 0.8333, 0.435], ["Si", 0.5, 0.3333, 0.435], ["Si", 0.6667, 0.6667, 0.435], ["Si", 0.8333, 0.0, 0.435], ["Si", 0.6667, 0.1667, 0.435], ["Si", 0.8333, 0.5, 0.435], ["Si", 0.0, 0.8333, 0.435], ["Si", 0.0, 0.3333, 0.435], ["C", 1.0, 0.5, 0.4214], ["C", 0.1667, 0.8333, 0.4214], ["C", 0.0, 0.0, 0.4214], ["C", 0.1667, 0.3333, 0.4214], ["C", 0.3333, 0.6667, 0.4214], ["C", 0.3333, 0.1667, 0.4214], ["C", 0.5, 0.5, 0.4214], ["C", 0.6667, 0.8333, 0.4214], ["C", 0.5, 1.0, 0.4214], ["C", 0.6667, 0.3333, 0.4214], ["C", 0.8333, 0.6667, 0.4214], ["C", 0.8333, 0.1667, 0.4214], ["Si", 1.0, 0.5, 0.3799], ["Si", 0.1667, 0.8333, 0.3799], ["Si", 0.0, 0.0, 0.3799], ["Si", 0.1667, 0.3333, 0.3799], ["Si", 0.3333, 0.6667, 0.3799], ["Si", 0.3333, 0.1667, 0.3799], ["Si", 0.5, 0.5, 0.3799], ["Si", 0.6667, 0.8333, 0.3799], ["Si", 0.5, 1.0, 0.3799], ["Si", 0.6667, 0.3333, 0.3799], ["Si", 0.8333, 0.6667, 0.3799], ["Si", 0.8333, 0.1667, 0.3799], ["C", 0.1667, 0.6667, 0.366], ["C", 0.3333, 0.0, 0.366], ["C", 0.1667, 0.1667, 0.366], ["C", 0.3333, 0.5, 0.366], ["C", 0.5, 0.8333, 0.366], ["C", 0.5, 0.3333, 0.366], ["C", 0.6667, 0.6667, 0.366], ["C", 0.8333, 0.0, 0.366], ["C", 0.6667, 0.1667, 0.366], ["C", 0.8333, 0.5, 0.366], ["C", 0.0, 0.8333, 0.366], ["C", 0.0, 0.3333, 0.366], ["H", 0.1667, 0.6667, 0.3426], ["H", 0.3333, 0.0, 0.3426], ["H", 0.1667, 0.1667, 0.3426], ["H", 0.3333, 0.5, 0.3426], ["H", 0.5, 0.8333, 0.3426], ["H", 0.5, 0.3333, 0.3426], ["H", 0.6667, 0.6667, 0.3426], ["H", 0.8333, 0.0, 0.3426], ["H", 0.6667, 0.1667, 0.3426], ["H", 0.8333, 0.5, 0.3426], ["H", 0.0, 0.8333, 0.3426], ["H", 0.0, 0.3333, 0.3426], ["Si", 0.9988, 0.4958, 0.9966], ["Si", 0.1657, 0.8333, 0.9986], ["Si", 0.9998, 0.0024, 0.0], ["Si", 0.1655, 0.3336, 0.9997], ["Si", 0.3326, 0.6672, 0.0006], ["Si", 0.3254, 0.1639, 0.0015], ["Si", 0.5008, 0.4983, 0.0002], ["Si", 0.6633, 0.8313, 0.9999], ["Si", 0.5005, 0.0007, 0.0008], ["Si", 0.6645, 0.3335, 0.0012], ["Si", 0.8352, 0.6718, 0.9987], ["Si", 0.8322, 0.1665, 0.0003], ["C", 0.1643, 0.6648, 0.0122], ["C", 0.3313, 0.9992, 0.0136], ["C", 0.1625, 0.1672, 0.0148], ["C", 0.3335, 0.5002, 0.0134], ["C", 0.4986, 0.8321, 0.0143], ["C", 0.4967, 0.331, 0.0144], ["C", 0.6671, 0.667, 0.0132], ["C", 0.8304, 0.9983, 0.0129], ["C", 0.6674, 0.1684, 0.0145], ["C", 0.8348, 0.5031, 0.0124], ["C", 0.9999, 0.8353, 0.0132], ["C", 0.9995, 0.3332, 0.0134], ["Si", 0.1657, 0.6659, 0.0544], ["Si", 0.3327, 0.9995, 0.055], ["Si", 0.1655, 0.1667, 0.0555], ["Si", 0.3331, 0.4998, 0.055], ["Si", 0.4997, 0.8328, 0.0554], ["Si", 0.4993, 0.3328, 0.0555], ["Si", 0.667, 0.6667, 0.0549], ["Si", 0.8327, 0.9995, 0.0549], ["Si", 0.6669, 0.1671, 0.0554], ["Si", 0.8344, 0.5011, 0.0545], ["Si", 0.9998, 0.8334, 0.0548], ["Si", 0.0, 0.3337, 0.0548], ["C", 0.1667, 0.5, 0.0689], ["C", 0.3333, 0.8333, 0.0689], ["C", 0.1667, 1.0, 0.0689], ["C", 0.3333, 0.3333, 0.0689], ["C", 0.5, 0.6667, 0.0689], ["C", 0.5, 0.1667, 0.0689], ["C", 0.6667, 0.5, 0.0689], ["C", 0.8333, 0.8333, 0.0689], ["C", 0.6667, 1.0, 0.0689], ["C", 0.8333, 0.3333, 0.0689], ["C", 0.0, 0.6667, 0.0689], ["C", 0.0, 0.1667, 0.0689], ["Si", 0.1667, 0.5, 0.1104], ["Si", 0.3333, 0.8333, 0.1104], ["Si", 0.1667, 1.0, 0.1104], ["Si", 0.3333, 0.3333, 0.1104], ["Si", 0.5, 0.6667, 0.1104], ["Si", 0.5, 0.1667, 0.1104], ["Si", 0.6667, 0.5, 0.1104], ["Si", 0.8333, 0.8333, 0.1104], ["Si", 0.6667, 1.0, 0.1104], ["Si", 0.8333, 0.3333, 0.1104], ["Si", 0.0, 0.6667, 0.1104], ["Si", 0.0, 0.1667, 0.1104], ["C", 0.1667, 0.6667, 0.1242], ["C", 0.3333, 0.0, 0.1242], ["C", 0.1667, 0.1667, 0.1242], ["C", 0.3333, 0.5, 0.1242], ["C", 0.5, 0.8333, 0.1242], ["C", 0.5, 0.3333, 0.1242], ["C", 0.6667, 0.6667, 0.1242], ["C", 0.8333, 0.0, 0.1242], ["C", 0.6667, 0.1667, 0.1242], ["C", 0.8333, 0.5, 0.1242], ["C", 0.0, 0.8333, 0.1242], ["C", 0.0, 0.3333, 0.1242], ["Si", 0.1667, 0.6667, 0.1656], ["Si", 0.3333, 0.0, 0.1656], ["Si", 0.1667, 0.1667, 0.1656], ["Si", 0.3333, 0.5, 0.1656], ["Si", 0.5, 0.8333, 0.1656], ["Si", 0.5, 0.3333, 0.1656], ["Si", 0.6667, 0.6667, 0.1656], ["Si", 0.8333, 0.0, 0.1656], ["Si", 0.6667, 0.1667, 0.1656], ["Si", 0.8333, 0.5, 0.1656], ["Si", 0.0, 0.8333, 0.1656], ["Si", 0.0, 0.3333, 0.1656], ["C", 1.0, 0.5, 0.1792], ["C", 0.1667, 0.8333, 0.1792], ["C", 0.0, 0.0, 0.1792], ["C", 0.1667, 0.3333, 0.1792], ["C", 0.3333, 0.6667, 0.1792], ["C", 0.3333, 0.1667, 0.1792], ["C", 0.5, 0.5, 0.1792], ["C", 0.6667, 0.8333, 0.1792], ["C", 0.5, 1.0, 0.1792], ["C", 0.6667, 0.3333, 0.1792], ["C", 0.8333, 0.6667, 0.1792], ["C", 0.8333, 0.1667, 0.1792], ["Si", 1.0, 0.5, 0.2207], ["Si", 0.1667, 0.8333, 0.2207], ["Si", 0.0, 0.0, 0.2207], ["Si", 0.1667, 0.3333, 0.2207], ["Si", 0.3333, 0.6667, 0.2207], ["Si", 0.3333, 0.1667, 0.2207], ["Si", 0.5, 0.5, 0.2207], ["Si", 0.6667, 0.8333, 0.2207], ["Si", 0.5, 1.0, 0.2207], ["Si", 0.6667, 0.3333, 0.2207], ["Si", 0.8333, 0.6667, 0.2207], ["Si", 0.8333, 0.1667, 0.2207], ["C", 0.1667, 0.6667, 0.2345], ["C", 0.3333, 0.0, 0.2345], ["C", 0.1667, 0.1667, 0.2345], ["C", 0.3333, 0.5, 0.2345], ["C", 0.5, 0.8333, 0.2345], ["C", 0.5, 0.3333, 0.2345], ["C", 0.6667, 0.6667, 0.2345], ["C", 0.8333, 0.0, 0.2345], ["C", 0.6667, 0.1667, 0.2345], ["C", 0.8333, 0.5, 0.2345], ["C", 0.0, 0.8333, 0.2345], ["C", 0.0, 0.3333, 0.2345], ["H", 0.1667, 0.6667, 0.258], ["H", 0.3333, 0.0, 0.258], ["H", 0.1667, 0.1667, 0.258], ["H", 0.3333, 0.5, 0.258], ["H", 0.5, 0.8333, 0.258], ["H", 0.5, 0.3333, 0.258], ["H", 0.6667, 0.6667, 0.258], ["H", 0.8333, 0.0, 0.258], ["H", 0.6667, 0.1667, 0.258], ["H", 0.8333, 0.5, 0.258], ["H", 0.0, 0.8333, 0.258], ["H", 0.0, 0.3333, 0.258], ["N", 0.8225, 0.0386, 0.8671], ["O", 0.8476, 0.5705, 0.7898], ["O", 0.4159, 0.4694, 0.8559], ["O", 0.9653, 0.7834, 0.736], ["Ga", 0.3173, 0.3702, 0.8234], ["O", 0.3911, 0.3438, 0.6909], ["Ga", 0.3418, 0.426, 0.6603], ["N", 0.9821, 0.472, 0.9584], ["O", 0.0064, 0.7046, 0.9003], ["O", 0.3119, 0.5612, 0.8172], ["Al", 0.1387, 0.5369, 0.8381], ["Ga", 0.5242, 0.632, 0.8247], ["N", 0.1505, 0.2315, 0.8033], ["N", 0.733, 0.875, 0.745], ["Ga", 0.7649, 0.8419, 0.8705], ["Ga", 0.9989, 0.3257, 0.6574], ["Ga", 0.6225, 0.2857, 0.893], ["O", 0.2998, 0.0753, 0.82], ["Ga", 0.6826, 0.0571, 0.8902], ["N", 0.1638, 0.8396, 0.6399], ["O", 0.9119, 0.7732, 0.6827], ["O", 0.3275, 0.2914, 0.9144], ["Al", 0.3967, 0.1117, 0.7864], ["O", 0.0649, 0.6736, 0.8392], ["N", 0.7956, 0.093, 0.801], ["Al", 0.2076, 0.2538, 0.7637], ["O", 0.7407, 0.1932, 0.7021], ["Al", 0.4123, 0.0594, 0.8478], ["O", 0.2758, 0.9374, 0.8729], ["O", 0.2682, 0.9507, 0.7645], ["Ga", 0.495, 0.8403, 0.946], ["N", 0.754, 0.2319, 0.9095], ["Al", 0.6745, 0.1529, 0.7788], ["O", 0.649, 0.8158, 0.9629], ["O", 0.8632, 0.0099, 0.6978], ["O", 0.4738, 0.1641, 0.9209], ["O", 0.5507, 0.539, 0.7451], ["Ga", 0.0157, 0.6696, 0.7127], ["O", 0.1314, 0.0144, 0.9179], ["N", 0.9865, 0.9076, 0.7995], ["O", 0.6351, 0.6952, 0.6946], ["Ga", 0.8296, 0.5006, 0.948], ["Ga", 0.4014, 0.8809, 0.7648], ["O", 0.4869, 0.9981, 0.7978], ["O", 0.3558, 0.5693, 0.6856], ["Ga", 0.0226, 0.8491, 0.9417], ["N", 0.5794, 0.7829, 0.8521], ["N", 0.1625, 0.335, 0.9611], ["O", 0.5766, 0.0437, 0.7459], ["O", 0.2205, 0.413, 0.7497], ["Al", 0.126, 0.0663, 0.8237], ["Ga", 0.0822, 0.9285, 0.7611], ["Al", 0.9264, 0.4765, 0.7747], ["O", 0.1577, 0.8315, 0.9632], ["O", 0.5252, 0.8867, 0.9065], ["O", 0.6743, 0.4967, 0.6781], ["N", 0.658, 0.3343, 0.9631], ["Ga", 0.7191, 0.6726, 0.6598], ["Ga", 0.4359, 0.7138, 0.883], ["N", 0.0014, 0.4966, 0.6403], ["O", 0.5059, 0.0054, 0.6361], ["N", 0.5161, 0.0001, 0.9642], ["O", 0.1182, 0.1164, 0.8596], ["Ga", 0.3665, 0.8978, 0.6913], ["Ga", 0.8282, 0.8277, 0.7137], ["Al", 0.3337, 0.1681, 0.6761], ["Al", 0.8997, 0.3546, 0.719], ["Al", 0.5656, 0.4763, 0.7086], ["O", 0.5763, 0.0595, 0.8544], ["O", 0.5863, 0.2579, 0.7867], ["Al", 0.5472, 0.3951, 0.7692], ["O", 0.0334, 0.2222, 0.9138], ["N", 0.3683, 0.6993, 0.7545], ["N", 0.1996, 0.7093, 0.6958], ["O", 0.1723, 0.3439, 0.6379], ["O", 0.3625, 0.2392, 0.7664], ["Al", 0.1465, 0.751, 0.8742], ["O", 0.0808, 0.0978, 0.7444], ["O", 0.4576, 0.2196, 0.8675], ["N", 0.5023, 0.4932, 0.9619], ["O", 0.2425, 0.651, 0.871], ["N", 0.5529, 0.9137, 0.6871], ["Al", 0.9844, 0.3089, 0.9429], ["Ga", 0.4743, 0.4521, 0.8924], ["Ga", 0.3358, 0.4979, 0.9453], ["N", 0.0524, 0.3366, 0.6992], ["O", 0.308, 0.174, 0.9659], ["O", 0.3453, 0.6684, 0.9636], ["Ga", 0.2288, 0.543, 0.7785], ["O", 0.6576, 0.8013, 0.6384], ["Ga", 0.6511, 0.1661, 0.9458], ["N", 0.4601, 0.6032, 0.913], ["Ga", 0.8148, 0.4733, 0.6577], ["N", 0.4073, 0.081, 0.6972], ["O", 0.0112, 0.0112, 0.9638], ["Ga", 0.163, 0.674, 0.6539], ["O", 0.4945, 0.4632, 0.8024], ["O", 0.782, 0.7706, 0.9066], ["O", 0.146, 0.0777, 0.6841], ["O", 0.8305, 0.6416, 0.6334], ["O", 0.8949, 0.4872, 0.6957], ["O", 0.0465, 0.3419, 0.8517], ["N", 0.0499, 0.4601, 0.8002], ["Ga", 0.4769, 0.3082, 0.9469], ["Ga", 0.0492, 0.1531, 0.7051], ["Ga", 0.6953, 0.9928, 0.7177], ["N", 0.8384, 0.17, 0.6398], ["Ga", 0.3037, 0.1033, 0.8974], ["O", 0.6367, 0.7594, 0.7952], ["Al", 0.8284, 0.6474, 0.8887], ["O", 0.8242, 0.2996, 0.757], ["O", 0.5006, 0.5179, 0.6363], ["O", 0.6076, 0.3605, 0.7321], ["Ga", 0.6744, 0.9833, 0.8341], ["Ga", 0.9286, 0.7108, 0.8177], ["O", 0.977, 0.9836, 0.6347], ["N", 0.669, 0.4769, 0.9005], ["Ga", 0.5547, 0.7055, 0.7567], ["O", 0.8309, 0.7188, 0.8524], ["Al", 0.0137, 0.1876, 0.8753], ["Ga", 0.8146, 0.9271, 0.7842], ["Ga", 0.2161, 0.5368, 0.7148], ["Ga", 0.5718, 0.1868, 0.7182], ["N", 0.8378, 0.6804, 0.9587], ["Al", 0.1487, 0.1687, 0.9396], ["O", 0.3362, 0.1853, 0.6379], ["O", 0.0345, 0.5408, 0.7416], ["Ga", 0.0575, 0.9126, 0.659], ["O", 0.3372, 0.6826, 0.6374], ["O", 0.8341, 0.1709, 0.964], ["Ga", 0.6554, 0.6663, 0.94], ["Ga", 0.6656, 0.0758, 0.6597], ["Ga", 0.9881, 0.2633, 0.8117], ["Ga", 0.5046, 0.7408, 0.6678], ["O", 0.6774, 0.3234, 0.636]]}, "definitions": "The barrier for holes is the channel's valence edge less the insulator's, and that for electrons is the insulator's conduction edge less the channel's. By our own rule, the glass's valence edge passes over one filled level for every 20 anions, which in oxides usually puts it 0.2 to 0.7 eV under the highest, and with nitrogen can put it further. Its conduction edge passes over up to as many empty levels that are spread over fewer than ten atoms.", "run_times": ["r²SCAN and HSE06 on the channel's crystal (8 atoms): 8 s on 16 vCPUs (Intel Xeon).", "melt, quench and vibrations of the glass with PET-MAD, 6 runs (129 atoms): 3,050 to 4,004 s each on 4 vCPUs (AMD EPYC).", "r²SCAN relaxation of the glass in the DFT code, 6 runs (129 atoms): 147 to 541 s each on 16 vCPUs (AMD EPYC, Intel Xeon).", "levels of the glass in the DFT code, once with HSE06 and twice with dielectric-dependent PBE0, 6 runs (129 atoms): 323 to 1,130 s each on 16 vCPUs (AMD EPYC, Intel Xeon).", "melt and quench of the insulator on the channel with PET-MAD, 10 runs (303 atoms): 1,289 to 2,778 s each on 16 vCPUs (AMD EPYC).", "r²SCAN relaxation of the stack in the DFT code, 10 runs (399 atoms): 209 to 586 s each on 16 vCPUs (Intel Xeon)."]}